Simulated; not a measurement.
{"formula": "CaB12H12", "space_group": "C2/c", "property": "Seebeck coefficient against doping and temperature", "of": {"carriers": "holes"}, "method": {"name": "Boltzmann equation at a constant relaxation time, on HSE06's bands with spin–orbit coupling", "program": "The DFT code and BoltzTraP2 26.3.1", "known_error": "In our only tests with gaps over 1 eV in r²SCAN, on three oxides and TiCoSb, whose gaps reach 2.2 eV, it fell short of all 14 measured coefficients, typically by a third. Our tests had bands that were fitted to HSE06's levels at fewer k-points. Our checks add no k-points between the lines that a note describes, so a value can occasionally be off by several times what they show, above all where many bands cross near an edge, as in a supercell."}, "notes": ["Each mass is that of one parabolic band with as many holes and the same conductivity or Seebeck coefficient.", "The values without an axis are for grains of all orientations side by side. In so low a symmetry the axes are the conductivity's principal ones, which are found anew at each doping and temperature.", "While one sign of carrier conducts, the coefficient depends on how the relaxation time changes with energy, and not on its length. The second set of values has scattering in proportion to the density of states, which in doped crystals missed measurements by more, nearly always falling short, and sometimes had the wrong sign.", "Doping only moves the Fermi level in the static crystal's bands, which is crude at 10²¹ per cm³. Phonon drag and polarons are left out, and whether the crystal can be so doped or so heated isn't calculated.", "The remaining notes are on the crystal's structure and ground state.", "The gap in r²SCAN is typically 20 to 30% too narrow, by our tests."], "caution": "Some of these results are doubtful; see the notes after them.", "values": {"net_doping_per_cm3": [1e+18, 1e+19, 1e+20, 1e+21], "seebeck_coefficient_microvolt_per_K": {"300 K": [750, 552, 354, 161], "600 K": [832, 633, 435, 240], "900 K": [875, 677, 478, 281]}, "seebeck_coefficient_with_scattering_by_density_of_states_microvolt_per_K": {"300 K": [711, 513, 315, 120], "600 K": [790, 592, 394, 198], "900 K": [843, 645, 446, 250]}, "seebeck_coefficient_by_axis_microvolt_per_K": {"best conducting": {"300 K": [736, 538, 339, 138], "600 K": [804, 606, 407, 211], "900 K": [null, null, null, null]}, "second": {"300 K": [757, 559, 362, 178], "600 K": [845, 647, 449, 253], "900 K": [878, 680, 482, 284]}, "third": {"300 K": [848, 649, 453, 269], "600 K": [905, 706, 508, 308], "900 K": [927, 728, 530, 330]}}, "conductivity_over_relaxation_time_1e18_per_ohm_m_s": {"300 K": [0.0042, 0.042, 0.41, 3.5], "600 K": [0.0024, 0.024, 0.24, 2.2], "900 K": [0.0017, 0.017, 0.17, 1.6]}, "conductivity_over_relaxation_time_by_axis_1e18_per_ohm_m_s": {"best conducting": {"300 K": [0.0079, 0.079, 0.78, 6.5], "600 K": [0.0038, 0.038, 0.37, 3.3], "900 K": [null, null, null, null]}, "second": {"300 K": [0.0037, 0.037, 0.37, 3.2], "600 K": [0.0024, 0.024, 0.24, 2.3], "900 K": [0.0018, 0.018, 0.18, 1.7]}, "third": {"300 K": [0.00082, 0.0082, 0.083, 0.88], "600 K": [0.00098, 0.0099, 0.099, 1.0], "900 K": [0.00093, 0.0093, 0.093, 0.93]}}, "fermi_level_below_the_valence_band_top_eV": {"300 K": [-0.17, -0.11, -0.05, 0.01], "600 K": [-0.41, -0.29, -0.17, -0.04], "900 K": [-0.66, -0.48, -0.3, -0.12]}, "conductivity_mass_in_electron_masses": {"300 K": [6.8, 6.8, 6.9, 8.0], "600 K": [12, 12, 12, 13], "900 K": [17, 17, 17, 17]}, "seebeck_mass_in_electron_masses": {"300 K": [7.3, 7.3, 7.2, 6.8], "600 K": [6.9, 6.9, 6.8, 6.7], "900 K": [6.4, 6.4, 6.4, 6.3]}, "highest_power_factor_over_relaxation_time_1e10_W_per_m_K2_s": {"300 K": 9.3, "600 K": 13, "900 K": 13}, "doping_at_that_power_factor_per_cm3": {"300 K": 7e+20, "600 K": 1e+21, "900 K": 1e+21}, "seebeck_coefficient_at_that_power_factor_microvolt_per_K": {"300 K": 186, "600 K": 240, "900 K": 281}, "gap_of_these_bands_eV": 6.38}, "structure": {"cell": {"a": 6.923, "b": 12.484, "c": 10.692, "beta": 90.61}, "sites": [["Ca", "4e", 0, 0.1703, 0.25], ["B", "8f", 0.0371, 0.163, 0.9066], ["B", "8f", 0.083, 0.0486, 0.8133], ["B", "8f", 0.0837, 0.2783, 0.8137], ["B", "8f", 0.1558, 0.2337, 0.6639], ["B", "8f", 0.1586, 0.0917, 0.6622], ["B", "8f", 0.2306, 0.163, 0.7995], ["H", "8f", 0.0679, 0.1628, 0.0167], ["H", "8f", 0.1055, 0.3378, 0.1625], ["H", "8f", 0.1448, 0.3599, 0.8573], ["H", "8f", 0.1481, 0.0309, 0.3612], ["H", "8f", 0.2297, 0.4575, 0.3987], ["H", "8f", 0.2347, 0.2155, 0.3988]], "relaxed_in": "r²SCAN", "starting_structure": "a calculated one from the Materials Project"}, "ground_state": {"method": "r²SCAN", "program": "dft", "energy_above_hull_meV_per_atom": 0, "magnetic_order": "none"}, "notes_on_the_results": {"notes": ["The holes are so heavy that they may hop rather than move in bands, which the calculation assumes.", "HSE06's levels were calculated at every k-point. A rough fit to them, from r²SCAN's bands, served only to choose the first of those k-points.", "The bands have a gap of 6.38 eV, against a gap of 5.54 eV in r²SCAN with spin–orbit coupling.", "Within 0.3 eV of their top, the valence bands have maxima at a point near k = (0.2, 0, 0.03) (2 valleys), at a point near k = (0.15, 0.22, −0.19) (one valley, 0.07 eV lower), at a point near k = (0.28, 0.02, −0.08) (2 valleys, 0.08 eV lower), at Γ (one valley, 0.13 eV lower) and further off at other points. Here k is in the reciprocal axes of the conventional cell. Valleys with a barrier of under 15 meV between them count as one. Where two bands cross, the interpolation can make the crossing look like a valley.", "The sums count the calculated bands' states within 1.2 eV of the band edges, with BoltzTraP2's limit on the Fermi function's argument (fd._FD_XMAX) set to 60. For the second set, our script finds the mean squared velocity at each energy in bins of 0.005 meV, on up to eight randomly shifted k-meshes.", "BoltzTraP2 interpolated the bands from 340 k-points that symmetry leaves distinct, and misses further points near the edges by about 2 meV. The crystal's lattice planes lie up to 10.7 Å apart, so each k-point near a band edge was put on a line of 12 across the zone, at right angles to those planes. As a check, the sums were repeated with lines of half as many, and with a Fourier series that is smoother from one line to the next, each time with other random shifts. That changes the given tables of Seebeck coefficients and conductivities by 5% or less, with a coefficient's size taken as at least 86 μV/K and at most 500. Any that it changes by over 5%, or doesn't give, is null, as is an axis's coefficient wherever its conductivity is. So is any mass or power factor that rests on one, or itself changes by over 10%, or whose best doping isn't settled.", "The highest power factor is sought among the dopings of 10¹⁷ to 10²¹ per cm³ that give the coefficient the carriers' own sign, and leave the Fermi level within 0.5 eV of the gap. At 600 and 900 K it is still rising at one of those limits."]}, "run_times": {"this_property": ["r²SCAN+SOC single point with band energies, 5 runs (50 atoms, 24 k-points): from 14 s (bands at 6 k-points) to 69 s (bands at 96 k-points) on 16 vCPUs (AMD EPYC), summing to 2.8 min.", "Gaussian-process model of a hybrid's correction to the bands, 4 runs: 2 to 3 s each on 4 vCPUs (Intel Xeon), summing to 9 s.", "HSE06+SOC single point with band energies, 3 runs (50 atoms, 12 k-points, light settings): from 92 s (bands at 12 k-points) to 1.9 min (bands at 18 k-points) on 32 vCPUs (AMD EPYC), summing to 5.3 min.", "HSE06+SOC single point with band energies, 5 runs (50 atoms, 12 k-points, light settings): from 14 min (bands at 65 k-points) to 24 min (bands at 83 k-points) on 32 vCPUs (Intel Xeon), summing to 97 min.", "BoltzTraP2, band interpolation and Boltzmann transport, 3 runs (50 atoms, 26 bands): from 32 s (340 irreducible k-points) to 47 s (238 irreducible k-points) on 4 vCPUs (AMD EPYC), summing to 1.9 min.", "BoltzTraP2, band interpolation and search for valleys (50 atoms, 26 bands, 86 irreducible k-points): 3 s on 4 vCPUs (AMD EPYC).", "Together these used 56 vCPU-hours."]}}